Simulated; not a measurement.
{"material": "amorphous Mg₃₉Al₃₇Hf₂₄ oxide", "nominal_atomic_percent": {"Al": 15.26, "Hf": 9.9, "Mg": 16.08, "O": 58.76}, "how_its_cells_were_made": "The learned potential PET-MAD-S 1.6 cooled 6 melts of about 102 atoms (starting temperature 3600 to 4400 K) at 79 to 98 K/ps, with its pressure corrected to DFT's, to 45% of their starting temperature, and then to 300 K in a few ps. VASP, in r²SCAN+rVV10 without spin, then relaxed each glass's atoms and volume at 0 K. Springs kept the hot anions from pairing. So fast a quench leaves more disorder than a real glass has, and the composition may really crystallise or unmix.", "cell": "Number 5 of 6. One cell's values scatter about the glass's.", "atoms_in_the_cell": {"Al": 16, "Hf": 10, "Mg": 17, "O": 61}, "structure": {"method": "A learned potential's quench, last relaxed in r²SCAN+rVV10 by our DFT code.", "cubic_cell_side_angstrom": 10.591, "positions_angstrom": {"Al": [[4.41, 0.4, 1.36], [1.7, 7.23, 0.84], [4.52, 9.28, 9.45], [6.44, 2.73, 4.18], [9.41, 0.39, 0.77], [7.49, 9.85, 7.88], [9.47, 7.9, 0.47], [9.68, 5.62, 2.47], [3.07, 3.71, 8.17], [0.42, 2.48, 10.27], [6.45, 3.08, 1.24], [8.28, 1.63, 5.99], [10.31, 0.55, 7.83], [0.35, 0.22, 4.76], [1.64, 4.4, 1.1], [3.75, 3.49, 5.17]], "Hf": [[8.09, 2.42, 8.93], [2.94, 6.72, 8.39], [8.13, 7.07, 8.12], [3.96, 5.18, 2.8], [4.15, 8.27, 2.76], [7.07, 6.97, 2.7], [7.0, 9.83, 0.21], [4.02, 0.16, 4.79], [2.58, 0.84, 7.91], [5.77, 5.01, 7.53]], "Mg": [[3.22, 6.85, 5.33], [2.07, 1.64, 2.92], [8.72, 4.9, 5.2], [3.76, 2.72, 0.25], [1.69, 10.06, 0.17], [1.18, 8.52, 3.28], [0.33, 8.73, 6.67], [0.27, 3.54, 7.59], [8.92, 4.92, 10.53], [7.35, 10.5, 3.66], [0.61, 6.04, 6.77], [8.72, 8.11, 5.14], [5.83, 7.64, 5.59], [5.42, 1.56, 7.75], [0.9, 3.77, 4.56], [9.4, 2.49, 2.97], [5.22, 5.96, 10.43]], "O": [[0.44, 1.86, 4.01], [7.27, 0.92, 7.26], [0.7, 0.98, 9.26], [7.68, 3.15, 5.35], [10.3, 9.52, 0.47], [1.63, 7.46, 9.73], [4.68, 10.28, 2.9], [4.35, 3.59, 6.78], [9.51, 2.02, 7.27], [1.92, 3.36, 10.3], [5.07, 4.25, 1.2], [9.86, 3.46, 9.31], [5.06, 3.79, 4.0], [2.69, 5.8, 1.1], [2.42, 8.7, 1.54], [8.01, 0.14, 1.79], [9.67, 7.19, 6.77], [5.97, 1.08, 4.64], [7.76, 8.72, 9.33], [7.33, 5.8, 6.51], [1.9, 2.61, 7.29], [8.73, 6.53, 3.89], [9.9, 4.27, 3.54], [3.17, 1.96, 4.6], [1.8, 5.05, 7.98], [8.36, 0.66, 9.9], [10.42, 4.5, 6.06], [6.5, 3.19, 8.15], [9.34, 9.77, 7.6], [4.53, 6.5, 6.77], [1.92, 7.5, 6.74], [4.12, 4.97, 9.01], [4.22, 8.68, 4.86], [0.06, 7.22, 1.78], [2.8, 0.99, 1.13], [3.82, 2.14, 8.92], [2.69, 7.05, 3.42], [6.77, 5.86, 9.1], [7.36, 2.74, 2.7], [5.32, 6.48, 3.91], [5.17, 6.95, 1.59], [5.01, 9.51, 0.59], [4.12, 0.35, 6.79], [2.02, 10.31, 3.94], [2.5, 3.59, 2.39], [5.48, 1.64, 0.81], [10.56, 4.73, 1.09], [2.94, 9.96, 9.24], [7.65, 3.35, 0.02], [10.48, 9.02, 4.7], [7.83, 8.21, 1.21], [8.1, 5.61, 1.62], [2.73, 4.84, 4.74], [7.16, 8.48, 6.8], [8.94, 0.6, 4.75], [5.89, 10.28, 8.91], [7.06, 8.58, 3.98], [9.35, 6.71, 9.75], [4.5, 7.58, 9.35], [10.35, 1.79, 1.17], [0.98, 0.11, 6.62]]}}, "density": {"method": "The volume that VASP's r²SCAN+rVV10 gave after the learned potential's quench.", "known_error": "It was 4% from the measured density (root mean square) in 45 oxide glasses and dense films.", "g_per_cm3": 5.04}, "thermal_conductivity": {"method": "Calculated by the harmonic theory of Allen and Feldman, in r²SCAN+rVV10 without spin, by our plane-wave PAW DFT code. That relaxed the cell's atoms again at its volume, to 0.003 eV/Å, and found its force constants by perturbation theory, at 500 eV and Γ. They were interpolated to 4×4×4 wavevectors, with the long-ranged forces of the Born charges. A mode's diffusivity sums its couplings to the others by the heat flux, and we gave that sum's delta function a Gaussian's standard deviation of 1.3 meV, which is four spacings of the lower half of the modes. The modes have Bose–Einstein statistics, and the structure is frozen at every temperature. Anharmonicity, the long free paths of sound waves, any electrons' heat and a film's interfaces are left out.", "known_error": "It usually reads low, and it failed its check on films. For about 55 bulk oxide glasses at room temperature, it gave a median 0.8 of the measured value, and 0.65 to 1.1 for eight in ten. About a quarter of those were measured as diffusivities, which we multiplied by our own heat capacities. For 19 oxide and nitride films the median was 0.8 too, but that range was 0.5 to 1.6, and it predicted the changes between one laboratory's films no better than assuming none. In–Zn and In–Ga–Zn oxides read 0.45 to 0.75, and no oxide of Hf or Zr could be checked. Other temperatures are nearly unchecked, and the cold values can be much lower still, as Si₃N₄'s was at 100 K.", "cautions": ["Some of these results are doubtful; see the notes after them."], "at_300_k_w_per_m_k": 1.07, "along_x_y_and_z_at_300_k_w_per_m_k": [1.09, 1.14, 0.991], "by_temperature_w_per_m_k": {"100 K": 0.46, "150 K": 0.69, "200 K": 0.862, "250 K": 0.986, "300 K": 1.07, "400 K": 1.19, "500 K": 1.25, "600 K": 1.29}, "notes_on_the_results": {"cautions": ["In this cell, some interpolated modes away from Γ are imaginary, and are left out."]}}, "dielectric_response": {"method": "Perturbation theory in r²SCAN+rVV10 by our DFT code, on a shifted 2×2×2 mesh, with the ions' part from the harmonic modes at Γ. One soft mode can dominate that part in a cell.", "known_error": "These weren't themselves checked against measurements. In 356 oxide cells both constants were a median 2% above those of a method in VASP, whose static constant erred by about 25% against measured oxides. That one was 1.6 to 1.8 times too high for five of nine films with much La or Zr, and only 0.4 to 0.6 of the four highest measured constants, those of Nb₂O₅, SrTa₂O₆, LaLuO₃ and a bismuth borate.", "electronic_dielectric_constant": 3.25, "static_dielectric_constant": 14.2, "mean_born_charges_e": {"Al": 2.7, "Hf": 4.43, "Mg": 2.09, "O": -2.02}}, "run_times": ["r²SCAN+rVV10 relaxation, perturbation theory with a field and Allen–Feldman sums in our DFT code (104 atoms): 607 s on 16 vCPUs (AMD EPYC)."]}